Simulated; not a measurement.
{"material": "amorphous Ge₅₀Sb₅Se₂₇Te₁₈", "nominal_atomic_percent": {"Ge": 50.0, "Sb": 5.0, "Se": 27.0, "Te": 18.0}, "how_its_cells_were_made": "A learned potential (a NEP) cooled 6 melts of about 100 atoms (starting temperature 1200 K) at 0.7 K/ps, under 0.3 GPa, and another, PET-MAD, annealed them. VASP, in r²SCAN+rVV10 without spin, then relaxed each glass's atoms and volume at 0 K. The melts were cooled under a load, which was chosen to bring six trial glasses near their measured densities. So fast a quench leaves more disorder than a real glass has, and the composition may really crystallise or unmix.", "cell": "Number 1 of 6. One cell's values scatter about the glass's.", "atoms_in_the_cell": {"Ge": 50, "Sb": 4, "Se": 27, "Te": 18}, "structure": {"method": "A learned potential's quench, last relaxed in r²SCAN+rVV10 by our DFT code.", "cubic_cell_side_angstrom": 14.088, "positions_angstrom": {"Ge": [[8.98, 10.11, 10.01], [2.95, 4.58, 0.37], [10.08, 10.65, 13.92], [1.09, 5.2, 1.81], [0.12, 0.15, 11.38], [7.63, 12.92, 5.07], [12.37, 11.14, 13.03], [11.27, 4.24, 2.68], [1.32, 2.93, 9.24], [11.29, 9.07, 6.67], [10.45, 7.25, 8.33], [3.14, 7.55, 7.44], [0.2, 2.52, 7.07], [3.83, 10.85, 9.22], [12.67, 9.8, 10.93], [5.04, 4.58, 1.64], [8.11, 2.11, 5.64], [2.46, 13.37, 11.96], [4.26, 8.04, 11.72], [1.64, 1.52, 1.82], [7.97, 2.69, 0.93], [8.23, 10.71, 6.17], [3.02, 5.96, 12.44], [12.57, 13.71, 13.2], [12.88, 6.04, 2.09], [4.31, 6.41, 4.16], [0.76, 8.05, 8.18], [6.21, 9.61, 0.06], [13.79, 13.32, 9.06], [5.67, 0.86, 9.01], [0.13, 13.73, 1.1], [6.33, 6.01, 9.92], [10.61, 9.91, 3.39], [5.1, 13.12, 12.24], [12.71, 11.13, 8.88], [7.42, 11.87, 2.83], [13.74, 4.72, 5.8], [7.08, 9.42, 8.31], [4.42, 13.88, 0.86], [11.22, 2.08, 13.06], [4.67, 8.4, 9.22], [2.25, 5.24, 9.29], [7.9, 6.25, 0.32], [8.32, 4.5, 10.96], [7.78, 2.03, 11.41], [5.2, 2.78, 3.53], [1.84, 13.59, 7.82], [13.28, 0.65, 4.68], [8.34, 2.66, 7.99], [8.9, 4.64, 2.17]], "Sb": [[12.28, 7.51, 13.98], [13.6, 7.21, 4.4], [0.91, 8.49, 10.91], [13.78, 10.02, 6.67]], "Se": [[3.31, 11.89, 7.07], [1.89, 11.48, 10.49], [2.94, 1.1, 9.29], [1.26, 3.36, 3.37], [6.13, 3.39, 8.32], [6.45, 4.14, 13.74], [2.54, 2.31, 13.82], [5.45, 1.46, 11.6], [4.0, 9.86, 13.19], [13.86, 2.48, 11.01], [10.62, 8.39, 10.74], [5.71, 12.09, 10.0], [9.95, 8.48, 0.91], [4.11, 4.53, 10.85], [7.98, 7.2, 7.92], [3.35, 0.36, 3.03], [10.43, 11.85, 9.11], [6.61, 7.48, 12.02], [10.59, 11.24, 5.72], [10.85, 7.58, 4.77], [5.36, 11.56, 1.69], [1.59, 0.9, 5.83], [3.23, 5.21, 6.99], [2.07, 12.49, 0.19], [8.84, 1.05, 13.39], [5.6, 6.9, 2.02], [6.59, 1.22, 2.16]], "Te": [[8.07, 11.19, 12.34], [9.76, 12.45, 1.73], [0.39, 5.94, 12.0], [9.71, 0.39, 4.59], [8.56, 0.47, 9.44], [13.3, 5.92, 8.15], [7.47, 4.38, 4.43], [13.94, 9.71, 0.5], [10.15, 4.14, 9.05], [11.89, 1.96, 1.59], [13.64, 12.4, 3.33], [11.28, 3.88, 5.26], [12.28, 0.72, 7.43], [4.42, 8.75, 5.48], [5.93, 0.63, 5.89], [7.89, 9.41, 3.77], [10.02, 4.96, 12.92], [2.09, 7.4, 2.87]]}}, "density": {"method": "The volume that VASP's r²SCAN+rVV10 gave after the learned potential's quench.", "known_error": "It was about 4% under the measured density in 32 chalcogenide glasses and films.", "g_per_cm3": 5.08}, "thermal_conductivity": {"method": "Calculated by the harmonic theory of Allen and Feldman, in r²SCAN+rVV10 without spin, by our plane-wave PAW DFT code. That relaxed the cell's atoms again at its volume, to 0.003 eV/Å, and found its force constants by perturbation theory, at 300 eV and Γ. They were interpolated to 4×4×4 wavevectors. The long-ranged forces of the Born charges are left out in this cell, where the filled and empty levels at that k-point, which may be a defect's, lie within 0.5 eV, and the levels there are smeared by 0.05 eV. A mode's diffusivity sums its couplings to the others by the heat flux, and we gave that sum's delta function a Gaussian's standard deviation of 0.39 meV, which is four spacings of the lower half of the modes. The modes have Bose–Einstein statistics, and the structure is frozen at every temperature. Anharmonicity, the long free paths of sound waves, any electrons' heat and a film's interfaces are left out.", "known_error": "It usually reads low, and it failed its check on changes. For about 35 chalcogenide glasses and films at room temperature, it gave a median of about 0.75 of the measured value, and 0.6 to 1.15 for eight in ten. Most bulk selenides read about 0.7, as did Ge₂Sb₂Te₅, the best-measured film, while one laboratory's films and two Te-rich glasses mostly read high. It followed the changes among bulk Ge–Ga–Se glasses, but among like tellurides it did worse than assuming none. Other temperatures are unchecked, and many such glasses soften or crystallise below 600 K.", "at_300_k_w_per_m_k": 0.182, "along_x_y_and_z_at_300_k_w_per_m_k": [0.177, 0.173, 0.195], "by_temperature_w_per_m_k": {"100 K": 0.164, "150 K": 0.174, "200 K": 0.178, "250 K": 0.18, "300 K": 0.182, "400 K": 0.183, "500 K": 0.183, "600 K": 0.184}}, "run_times": ["r²SCAN+rVV10 relaxation, perturbation theory and Allen–Feldman sums in our DFT code (99 atoms): 583 s on 16 vCPUs (AMD EPYC)."]}